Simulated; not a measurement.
{"formula": "Cs2Cd2Se2S", "space_group": "C2/m", "property": "spin–orbit splittings at the band edges", "method": {"name": "r²SCAN with spin–orbit coupling", "program": "dft", "known_error": "In our tests on 11 semiconductors with no atom heavier than tellurium, r²SCAN's split-off energies were typically 5% under the measured ones (in Carrier and Wei, arXiv:cond-mat/0403409), while its gaps are usually too narrow, and its spin splittings have had only one test against measurement (Sakano et al., arXiv:1205.3005)."}, "notes": ["The bands, and so the gap, were made self-consistent with spin–orbit coupling, with no atom moved.", "The crystal has an inversion, which with time reversal keeps every level twofold, so no band's spins are split.", "The remaining notes are on the crystal's structure and ground state.", "The gap in r²SCAN+rVV10 is typically 20 to 30% too narrow, by our tests."], "structure": {"cell": {"a": 14.252, "b": 4.4, "c": 8.711, "beta": 122.62}, "sites": [["Cs", "4i", 0.4371, 0, 0.6627], ["Cd", "4i", 0.1932, 0, 0.0742], ["Se", "4i", 0.1876, 0, 0.7515], ["S", "2a", 0, 0, 0]], "relaxed_in": "r²SCAN+rVV10", "starting_structure": "a calculated one from the Alexandria database"}, "values": {"r²SCAN_gap_without_the_coupling_eV": 1.88, "r²SCAN_gap_with_the_coupling_eV": 1.85, "valence_top_at": "Γ", "conduction_bottom_at": "Γ", "valence_split_off_energy_eV": 0.21, "valence_spin_splitting_meV": 0, "valence_spin_splitting_coefficient_α_eV_Å": 0, "conduction_spin_splitting_meV": 0, "conduction_spin_splitting_coefficient_α_eV_Å": 0}, "ground_state": {"method": "r²SCAN+rVV10", "program": "dft", "energy_above_hull_meV_per_atom": 19, "magnetic_order": "none"}, "notes_on_the_results": {"notes": ["Without the coupling, the valence edge at Γ has three levels within 294 meV. With it, the second pair of levels there lies 216 meV lower than the first, and the third 394 meV lower. That fits one threefold level which the crystal field has split, with a split-off energy of 213 meV, though the levels' orbitals weren't examined.", "Without the coupling, the conduction edge isn't a threefold level that lies clear of the other bands, so it gets no split-off energy."]}, "run_times": {"this_property": ["r²SCAN single point, 2 runs (7 atoms): 7 s (45 k-points) and 12 s (189 k-points) on 4 vCPUs (Intel Xeon).", "r²SCAN single point with band energies, 2 runs (7 atoms, 45 k-points): 11 s (bands at 5 k-points) and 24 s (bands at 89 k-points) on 4 vCPUs (Intel Xeon).", "r²SCAN+SOC single point with band energies (7 atoms, 45 k-points, with a search for the band edges over many further k-points): 14 s on 16 vCPUs (Intel Xeon).", "Together these used 7.3 vCPU-minutes."]}}